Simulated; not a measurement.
{"formula": "LaSiAs3", "space_group": "Pna2_1", "property": "band gap under pressure", "method": {"name": "r²SCAN, from cells of slightly less and more volume with the shape and atoms relaxed, at 0 K", "program": "dft", "known_error": "In our tests of r²SCAN on nine mostly stiff crystals without moments, the gap's dE/d ln V was on average 1.0 eV from the measured one and its dE/dP 7 meV per GPa, though a soft crystal's error per GPa can be many times that."}, "caution": "Some of these results are doubtful; see the notes after them.", "values": {"gap_slope_with_pressure_meV_per_GPa": -60.4, "gap_slope_with_log_volume_eV": 3.41, "least_direct_gap_slope_with_log_volume_eV": 0.65, "hydrostatic_bulk_modulus_GPa": 56.5}, "structure": {"cell": {"a": 6.126, "b": 26.546, "c": 5.998}, "sites": [["La", "4a", 0.0185, 0.091, 0.0006], ["La", "4a", 0.0192, 0.4026, 0.5], ["Si", "4a", 0.0642, 0.7942, 0.0808], ["Si", "4a", 0.1101, 0.2916, 0.0789], ["As", "4a", 0.0128, 0.3736, 0.998], ["As", "4a", 0.0234, 0.7888, 0.4718], ["As", "4a", 0.0227, 0.1233, 0.4979], ["As", "4a", 0.0714, 0.2851, 0.4704], ["As", "4a", 0.1993, 0.5021, 0.2139], ["As", "4a", 0.2011, 0.5021, 0.7936]], "relaxed_in": "r²SCAN", "starting_structure": "a calculated one from the Materials Project"}, "ground_state": {"method": "r²SCAN", "program": "dft", "energy_above_hull_meV_per_atom": 5, "band_gap_eV": 0.13, "magnetic_order": "none"}, "notes_on_the_results": {"notes": ["With 1% less and more volume (steps of 0.01 in ln V), and the shape and atoms relaxed, the pressure changes by +0.58 and −0.55 GPa, which is a bulk modulus of 56.5 GPa. Each 1% of volume changes a by 0.42%, b by 0.27% and c by 0.32%.", "The r²SCAN gap changes by −32 meV when squeezed and by +36 meV when stretched, so dE/d ln V is 3.41 eV and dE/dP is −60.4 meV per GPa.", "The least direct gap changes by −6 meV when squeezed and by +7 meV when stretched, so its dE/d ln V is 0.65 eV and its dE/dP is −11.5 meV per GPa.", "A slope of under 1 eV in the volume is within the method's error, so even its sign is unsure.", "The remaining notes are on the crystal's structure and ground state.", "Learned potentials relaxed some other structures of this formula and put them higher, and DFT didn't calculate them, so one may still be lower.", "In r²SCAN, a gap as narrow as this crystal's is often half the real one, or less."]}, "run_times": {"this_property": ["r²SCAN relaxation in a fixed cell, 6 runs (40 atoms, 40 k-points): from 22 s (1 step) to 2.7 min (6 steps) on 16 vCPUs, summing to 9.8 min.", "r²SCAN single point with band energies, 3 runs (40 atoms): from 54 s (24 k-points, bands at 52 k-points) to 2.1 min (40 k-points, bands at 66 k-points) on 16 vCPUs, summing to 4.8 min.", "Together these used 3.9 vCPU-hours."]}}